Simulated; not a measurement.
{"property": "formation energy and charge levels of a defect in a 2D semiconductor or insulator", "host": "monolayer HfS₂ (1T)", "formula": "HfS2", "defect": "an interstitial of Si inside the layer", "symbol": "Si_i", "series": ["Interstitials in monolayer HfS₂, with what is put in changing", "Monolayers with Si as an interstitial, with the host changing"], "method": "Plane-wave PAW DFT in our DFT code, on a free-standing monolayer that repeats only in its plane, with no symmetry and no vibrations. r²SCAN+rVV10 made 81 rough relaxations in a cell of 36 sites at one k-point, from different sites, remade bonds, random moves and net spins, and from the lowest neutral shapes among 120 relaxations in a learned potential. The search had no starts from the learned potential PET-MAD. In 3,051 other cases its starts gave a neutral form over 0.1 eV (4% of a typical gap) below the other first starts' in 1.0%, and such a form of another defect in 2.4%. That test covered only neutral states. r²SCAN+rVV10 relaxed the lowest few at each charge in the main cell of 108 sites at Γ, and HSE06, which has no dispersion here, relaxed the lowest few of those, and each charge's shape at the next. r²SCAN+rVV10 also tried HSE06's lowest. rev-vdW-DF2 relaxed only r²SCAN+rVV10's lowest, or failing that HSE06's. Each of these three functionals has its own lattice, which is held. Forces were brought under 0.025 eV/Å. The charges from −2 to +2 were tried. The screened hybrid is a single point on HSE06's structure. It is r²SCAN with a share of exact exchange that follows the sheet's calculated screening, from 10% at short range to 100% at long range. Spin–orbit coupling is only in the values that name it, which are single points with any moment along the normal. Each listed charge's lowest state in the main cell was tested by our DFT code's search for lower electronic states. A charged cell is corrected to a lone defect by our own form of the dielectric-slab correction (after Komsa and others, Phys. Rev. X 4, 031044), with r²SCAN+rVV10's static polarisabilities and the far atoms' potentials.", "lab_check_and_known_error": "This kind missed its lab check for levels, sites and ionisation energies, and passed it for the type of doping. The levels were measured by tunnelling in Mo and W dichalcogenides on substrates, while these sheets are free, and are themselves uncertain by 0.1 to 0.35 eV. With spin–orbit shifts added, HSE06's one-electron levels missed 21 measured depths by 0.30 eV on average (14% of the gap, against a mark of 10%), mostly by being shallower, and ordered 87% of clearly different pairs rightly. Its charge transition levels missed 12 by 0.29 eV (15%), the screened hybrid's by 0.27 (14%), and both ordered only 55% rightly. HSE06 had the measured type of doping in 24 of 26 cases, and the site, shape or spin in 10 of 14, some of them measured on thicker crystals, and two hosts' ionisation energies missed by 3% on average. Before doubtful measurements were set aside those were 25 of 29, 10 of 15 and, for three hosts, 6%. No formation energy was checked against a measurement. In r²SCAN+rVV10, and mostly in Mo and W dichalcogenides, a cell about twice as large moved formation energies and levels by 0.02 eV on average (under 1% of the mean energy or gap), though a shallow carrier's can move by 0.2. In that functional VASP repeated 49 formation energies to 0.02 eV on average (0.7% of their mean size), and 99 levels to under 0.01 eV (0.3% of the gap). In 59 cases from across this kind, a search with three times the starts found an HSE06 state that was over 0.1 eV lower (4% of a typical gap) at 10 of 195 charges, by up to 0.85 eV, though at none in a Mo or W dichalcogenide.", "definitions": "A defect counts as named while its guests stay near their sites and no other atom leaves its own by most of a bond. Other defects of the same atoms, such as swaps, weren't searched in full. Charge transition levels are thermodynamic, between the lowest shapes and spins found at each charge, and include the weakly screened energy of charging a sheet in vacuum. Of the band gaps, only the screened hybrid's and G₀W₀'s have that energy too, so a level just beyond another method's edge (a negative depth) can be inside a free sheet's gap. The screened hybrid's depths can be a few tenths of an eV too large, as its gap is mostly wider than G₀W₀'s and lacks spin–orbit coupling. A substrate or a dielectric would narrow the gap, and make donors and acceptors shallower. A carrier spreads over the cell if its mean weight on the outer half of the atoms is over 60% of that on all. A charge that is only such a carrier isn't counted, and a method that doesn't hold a charge has no value for its levels. A defect that is positive at mid-gap acts as a donor, and one that is negative as an acceptor, while a neutral one may still be a deep trap. There two charges are given where a level lies within 0.1 eV, and a neutral defect's spread carrier counts as given up. The screening length is 2π times the in-plane polarisability. One-electron levels are Kohn–Sham eigenvalues above that method's valence band, aligned by the far atoms with no charge correction. They're among the ten bands on either side of the last filled one, less those that spread over the cell. Without spin or spin–orbit coupling each holds two electrons. HSE06's solid reservoirs have r²SCAN+rVV10's cells, which are scaled to its own minimum unless they hold layers, chains or molecules. In a limit that is rich in one of the host's elements, the monolayer sets the other's, and no further compound is considered. A method in which the monolayer is unstable against its elements has no such limits. Heights count from the bent sheet, and nearest atoms are in Å from the defect's middle, with z along the normal. Moments are Hirshfeld's. A small v is a vacancy.", "notes": ["In HSE06 and r²SCAN+rVV10 neutral Si_i is metastable, since the same atoms are lower as another defect, which is described at the end. No barrier between them was calculated, and no other neutral value is of that form.", "Si_i(0) has a spin that may depend on the cell and its k-point, since carriers spread over the cell."], "host_values": {"lattice_constants_Å": {"HSE06": [3.649], "r²SCAN+rVV10": [3.633], "rev-vdW-DF2": [3.629]}, "bonds_in_HSE06_Å": {"Hf–S": [2.55]}, "band_gap_eV": {"HSE06": 2.18, "screened hybrid": 3.05, "r²SCAN+rVV10": 1.63, "rev-vdW-DF2": 1.22, "r²SCAN+rVV10 with spin–orbit coupling": 1.56, "G₀W₀ from r²SCAN, on HSE06's structure": 3.04}, "valence_band_from_the_vacuum_eV": {"HSE06": -7.06, "screened hybrid": -7.5, "r²SCAN+rVV10": -6.71, "rev-vdW-DF2": -6.52, "r²SCAN+rVV10 with spin–orbit coupling": -6.64}, "static_screening_length_in_r²SCAN+rVV10_Å": 101.8, "carriers_trapped_by_the_perfect_sheet": {"about": "In the same cells and methods, the sheet with no defect was searched for a pair of holes or of electrons that traps itself, from joined atoms and broken bonds, and in HSE06 for a single carrier, from a few distortions. A positive depth means that they are lower trapped than in the band, and a negative one that the state is metastable. No barrier to trapping was calculated, and none of this was checked against a measurement.", "states": [{"carriers": "two holes", "structure_in_HSE06": "Of the host's atoms, these have drawn together: S–S from 3.65 to 2.09 Å. Of the host's atoms, these have drawn apart: Hf–S from 2.55 to 3.66 Å (×2). The sheet bends by 0.2 Å across the cell.", "transition": "(+2/0)", "above_the_valence_band_eV": {"HSE06": -0.27, "screened hybrid": 0.06, "r²SCAN+rVV10": -0.7}}]}, "formation_energy_eV_per_formula_unit": {"HSE06": -5.32, "r²SCAN+rVV10": -5.21, "rev-vdW-DF2": -4.72}}, "formation_energy_when_neutral_eV": {"caution": "Some of these results are doubtful; see the notes after them.", "from diamond-structure Si": {"HSE06": 3.7, "r²SCAN+rVV10": 3.48, "rev-vdW-DF2": 2.94}, "notes_on_the_results": {"caution": ["A carrier spreads over the cell, so this value depends on the cell's size. In r²SCAN+rVV10 it moves by +0.16 eV from Γ to the zone's boundary. At the charge 0 the same atoms were 1.1 eV lower as another defect, in HSE06, which isn't counted."]}}, "energy_released_as_the_free_neutral_atom_joins_the_sheet_eV": {"HSE06": 0.88, "r²SCAN+rVV10": 1.33, "rev-vdW-DF2": 1.68}, "charge_with_the_Fermi_level_at_mid_gap": {"HSE06": "+2", "screened hybrid": "+2", "r²SCAN+rVV10": "+2", "rev-vdW-DF2": "+2 or +1"}, "charges_stable_within_the_gap": {"HSE06": [2, 1, 0], "screened hybrid": [2, 1, 0, -1]}, "charge_transition_levels": [{"transition": "(+2/+1)", "caution": "Some of these results are doubtful; see the notes after them.", "from_the_vacuum_eV": {"HSE06": -5.51, "screened hybrid": -5.48, "r²SCAN+rVV10": -5.68, "rev-vdW-DF2": -5.88, "r²SCAN+rVV10 with spin–orbit coupling": -5.67}, "above_the_valence_band_eV": {"HSE06": 1.55, "screened hybrid": 2.01, "r²SCAN+rVV10": 1.03, "rev-vdW-DF2": 0.64, "r²SCAN+rVV10 with spin–orbit coupling": 0.97}, "below_the_conduction_band_eV": {"HSE06": 0.63, "screened hybrid": 1.04, "r²SCAN+rVV10": 0.59, "rev-vdW-DF2": 0.58, "r²SCAN+rVV10 with spin–orbit coupling": 0.59}, "notes_on_the_results": {"caution": ["A carrier spreads over the cell, so this is a shallow, band-like level whose depth is mostly set by the cell's size, above all in the screened hybrid. In r²SCAN+rVV10 it moves by +0.04 eV from Γ to the zone's boundary. At the charge +1 the same atoms were 0.8 eV lower as another defect, in r²SCAN+rVV10's rough search, which isn't counted."]}}, {"transition": "(+1/0)", "caution": "Some of these results are doubtful; see the notes after them.", "from_the_vacuum_eV": {"HSE06": -5.16, "screened hybrid": -5.15, "r²SCAN+rVV10": -5.33, "rev-vdW-DF2": -5.53, "r²SCAN+rVV10 with spin–orbit coupling": -5.32}, "above_the_valence_band_eV": {"HSE06": 1.89, "screened hybrid": 2.35, "r²SCAN+rVV10": 1.38, "rev-vdW-DF2": 0.99, "r²SCAN+rVV10 with spin–orbit coupling": 1.32}, "below_the_conduction_band_eV": {"HSE06": 0.29, "screened hybrid": 0.71, "r²SCAN+rVV10": 0.25, "rev-vdW-DF2": 0.23, "r²SCAN+rVV10 with spin–orbit coupling": 0.24}, "notes_on_the_results": {"caution": ["A carrier spreads over the cell, so this is a shallow, band-like level whose depth is mostly set by the cell's size, above all in the screened hybrid. In r²SCAN+rVV10 it moves by +0.04 eV from Γ to the zone's boundary. At the charge +1 the same atoms were 0.8 eV lower as another defect, in r²SCAN+rVV10's rough search, which isn't counted. At the charge 0 the same atoms were 1.1 eV lower as another defect, in HSE06, which isn't counted."]}}, {"transition": "(0/-1)", "caution": "Some of these results are doubtful; see the notes after them.", "from_the_vacuum_eV": {"HSE06": -4.69, "screened hybrid": -4.8, "r²SCAN+rVV10": -4.54, "r²SCAN+rVV10 with spin–orbit coupling": -4.54}, "above_the_valence_band_eV": {"HSE06": 2.37, "screened hybrid": 2.7, "r²SCAN+rVV10": 2.17, "r²SCAN+rVV10 with spin–orbit coupling": 2.1}, "below_the_conduction_band_eV": {"HSE06": -0.19, "screened hybrid": 0.36, "r²SCAN+rVV10": -0.55, "r²SCAN+rVV10 with spin–orbit coupling": -0.54}, "notes_on_the_results": {"caution": ["A carrier spreads over the cell at one of the two charges, so this value depends on the cell's size. In r²SCAN+rVV10 it moves by +0.01 eV from Γ to the zone's boundary. At the charge -1 the carrier is lower when spread over the cell in HSE06, where a higher state that holds it is counted. At the charge 0 the same atoms were 1.1 eV lower as another defect, in HSE06, which isn't counted. At the charge -1 the same atoms were 0.8 eV lower as another defect, in r²SCAN+rVV10's rough search, which isn't counted."]}}, {"transition": "(-1/-2)", "caution": "Some of these results are doubtful; see the notes after them.", "from_the_vacuum_eV": {"HSE06": -4.43, "screened hybrid": -4.43, "r²SCAN+rVV10": -4.51, "r²SCAN+rVV10 with spin–orbit coupling": -4.5}, "above_the_valence_band_eV": {"HSE06": 2.62, "screened hybrid": 3.07, "r²SCAN+rVV10": 2.2, "r²SCAN+rVV10 with spin–orbit coupling": 2.14}, "below_the_conduction_band_eV": {"HSE06": -0.44, "screened hybrid": -0.01, "r²SCAN+rVV10": -0.58, "r²SCAN+rVV10 with spin–orbit coupling": -0.58}, "notes_on_the_results": {"caution": ["At the charge -1 the carrier is lower when spread over the cell in HSE06, where a higher state that holds it is counted. At the charge -1 the same atoms were 0.8 eV lower as another defect, in r²SCAN+rVV10's rough search, which isn't counted. At the charge -2 the same atoms were 0.8 eV lower as another defect, in r²SCAN+rVV10's rough search, which isn't counted."]}}], "agreement_of_the_methods": "HSE06, r²SCAN+rVV10 and rev-vdW-DF2 agree on the sign of the formation energy from the elements, and span 0.76 eV, or 21% of the largest. HSE06, screened hybrid, r²SCAN+rVV10 and rev-vdW-DF2 agree on its charge at mid-gap, though a level lies close to there. From the vacuum, the 4 functionals' (+2/+1) levels span 0.40 eV, or 18% of HSE06's gap. From the vacuum, the 4 functionals' (+1/0) levels span 0.38 eV, or 17% of HSE06's gap. From the vacuum, the 3 functionals' (0/-1) levels span 0.26 eV, or 12% of HSE06's gap. From the vacuum, the 3 functionals' (-1/-2) levels span 0.08 eV, or 4% of HSE06's gap.", "states": [{"charge": 2, "method": "HSE06", "net_spin_μB": 0, "structure": "One Hf lies 1.88 Å along the normal from a site of Hf, with 3 S at 2.39 Å, 1 Si at 2.58 Å and 6 Hf at 4.20 Å. From it, that site's other neighbours are 3 S at 3.92 Å. One Si lies 0.70 Å along the normal from a site of Hf, with 3 S at 2.17 Å and 1 Hf at 2.58 Å. The sheet bends by 0.2 Å across the cell.", "Bader_charges_e": ["Hf +1.99", "Si +1.70"], "one_electron_levels_in_the_gap_eV": {"HSE06": [], "r²SCAN+rVV10 with spin–orbit coupling": []}, "charge_correction_eV": 2.06, "nearest_atoms": ["Hf 0.00 0.00 2.04", "Si 0.00 0.00 -0.54", "S 0.00 -2.03 -1.32", "S -1.76 1.01 -1.31", "S 1.76 1.01 -1.31", "S 0.00 2.38 1.81", "S 2.06 -1.19 1.81", "S -2.06 -1.19 1.81", "Hf -1.87 3.23 0.13", "Hf 1.86 -3.24 0.13", "Hf 3.74 0.01 0.13", "Hf 1.87 3.23 0.13", "Hf -3.74 0.01 0.13", "Hf -1.86 -3.24 0.13"]}, {"charge": 1, "method": "HSE06", "net_spin_μB": 1, "structure": "One Hf lies 1.86 Å along the normal from a site of Hf, with 3 S at 2.39 Å, 1 Si at 2.58 Å and 6 Hf at 4.18 Å. From it, that site's other neighbours are 3 S at 3.91 Å. One Si lies 0.71 Å along the normal from a site of Hf, with 3 S at 2.17 Å and 1 Hf at 2.58 Å. The sheet bends by 0.2 Å across the cell.", "Bader_charges_e": ["Hf +1.97", "Si +1.70"], "electrons_spread_over_the_cell": 1, "one_electron_levels_in_the_gap_eV": {"HSE06": [], "r²SCAN+rVV10 with spin–orbit coupling": []}, "charge_correction_eV": 0.59, "nearest_atoms": ["Hf 0.00 0.00 2.03", "Si 0.00 0.00 -0.55", "S 1.76 1.01 -1.31", "S 0.00 -2.03 -1.31", "S -1.75 1.01 -1.32", "S 0.00 2.38 1.81", "S 2.06 -1.19 1.82", "S -2.07 -1.19 1.82", "Hf 1.87 -3.23 0.15", "Hf -1.86 3.23 0.13", "Hf -1.86 -3.24 0.14", "Hf -3.74 0.01 0.14", "Hf 3.74 0.01 0.15", "Hf 1.88 3.24 0.14"]}, {"charge": 0, "method": "HSE06", "net_spin_μB": 2, "structure": "One Hf lies 1.84 Å along the normal from a site of Hf, with 3 S at 2.39 Å, 1 Si at 2.57 Å and 6 Hf at 4.17 Å. From it, that site's other neighbours are 3 S at 3.90 Å. One Si lies 0.73 Å along the normal from a site of Hf, with 3 S at 2.17 Å and 1 Hf at 2.57 Å. The sheet bends by 0.2 Å across the cell.", "largest_moments_μB": ["Hf 0.08", "Hf 0.07", "Hf 0.07", "Hf 0.07", "Hf 0.06", "Hf 0.06", "Hf 0.06"], "Bader_charges_e": ["Hf +1.94", "Si +1.71"], "electrons_spread_over_the_cell": 2, "one_electron_levels_in_the_gap_eV": {"HSE06": [], "r²SCAN+rVV10 with spin–orbit coupling": []}, "nearest_atoms": ["Hf 0.00 0.00 2.01", "Si 0.00 0.00 -0.57", "S -1.76 1.01 -1.32", "S 1.76 1.01 -1.32", "S 0.00 -2.04 -1.31", "S 0.00 2.38 1.82", "S -2.06 -1.19 1.82", "S 2.06 -1.19 1.82", "Hf 1.86 -3.23 0.15", "Hf -1.87 3.23 0.14", "Hf 3.73 0.00 0.15", "Hf 1.87 3.23 0.15", "Hf -1.87 -3.24 0.16", "Hf -3.74 0.00 0.15"], "next_states_found": [{"higher_by_eV": {"HSE06": 0.12}, "net_spin_μB": 0, "structure": "One Hf lies 1.13 Å along the normal and 0.21 Å sideways from a site of Hf, with 4 S at 2.42 (×2), 2.52 and 2.64 Å, 1 Si at 2.55 Å and 6 Hf at 3.63 (×2) and 3.92 (×4) Å. From it, that site's other neighbours are 2 S at 3.87 Å. One Si lies 1.03 Å along the normal and 1.06 Å sideways from a site of Hf, with 2 S at 2.14 Å and 3 Hf at 2.55 and 2.77 (×2) Å. The sheet bends by 0.3 Å across the cell."}]}, {"charge": -1, "method": "HSE06", "net_spin_μB": 1, "structure": "One Hf lies 1.13 Å along the normal and 0.15 Å sideways from a site of Hf, with 4 S at 2.42, 2.46, 2.52 and 2.70 Å, 1 Si at 2.54 Å and 6 Hf at 3.65, 3.69 (×2), 3.74, 3.85 and 3.94 Å. From it, that site's other neighbours are 2 S at 3.81 and 3.99 Å. One Si lies 1.07 Å along the normal and 1.05 Å sideways from a site of Hf, with 2 S at 2.14 and 2.17 Å and 3 Hf at 2.54, 2.70 and 2.84 Å. Of the host's atoms, these have drawn together: Hf–Hf from 3.65 to 3.29 Å. The sheet bends by 0.3 Å across the cell.", "largest_moments_μB": ["Hf 0.23", "Hf 0.18", "Hf 0.12", "S 0.05", "Si 0.05"], "Bader_charges_e": ["Hf +1.95", "Si +0.78"], "one_electron_levels_in_the_gap_eV": {"HSE06": ["1.02: up, filled, 42% on Hf, 38% on S, 20% on Si", "1.63: up, filled, 55% on Hf, 38% on S, 7% on Si", "0.03: down, filled, 68% on S, 17% on Hf, 15% on Si", "1.08: down, filled, 42% on Hf, 37% on S, 21% on Si"], "r²SCAN+rVV10 with spin–orbit coupling": ["0.83: filled", "0.87: filled", "1.36: filled"]}, "charge_correction_eV": 0.43, "nearest_atoms": ["Hf -0.50 0.31 1.23", "Si 0.50 -0.31 -1.02", "S -1.98 1.24 -0.82", "S -0.31 -2.04 -1.99", "S 1.58 1.41 -1.77", "S -2.44 -1.00 1.84", "S -0.22 2.69 1.81", "S 1.68 -0.79 1.87", "Hf 1.44 -2.64 -0.02", "Hf 3.12 0.19 -0.05", "S 3.43 -1.88 -1.48", "Hf -2.06 -2.75 -0.09", "Hf -4.03 0.31 0.30", "Hf 1.49 3.48 -0.01", "Hf -2.18 3.47 0.32"]}, {"charge": -2, "method": "HSE06", "net_spin_μB": 0, "structure": "One Hf lies 1.24 Å along the normal from a site of Hf, with 4 S at 2.46 (×2), 2.50 and 2.83 Å, 1 Si at 2.53 Å and 6 Hf at 3.62 (×2), 3.67 (×2) and 3.78 (×2) Å. From it, that site's other neighbours are 2 S at 4.00 Å. One Si lies 1.05 Å along the normal and 1.02 Å sideways from a site of Hf, with 2 S at 2.16 Å and 3 Hf at 2.53 and 2.75 (×2) Å. Of the host's atoms, these have drawn together: Hf–Hf from 3.65 to 3.25 Å. The sheet bends by 0.3 Å across the cell.", "Bader_charges_e": ["Hf +1.82", "Si +0.72"], "one_electron_levels_in_the_gap_eV": {"HSE06": ["1.16: filled, 45% on Hf, 36% on S, 19% on Si", "1.58: filled, 58% on Hf, 35% on S, 7% on Si"], "r²SCAN+rVV10 with spin–orbit coupling": ["0.94 (×2): filled", "1.31 (×2): filled"]}, "charge_correction_eV": 1.81, "nearest_atoms": ["Hf -0.44 0.25 1.34", "Si 0.44 -0.25 -0.98", "S -2.02 1.16 -0.81", "S 1.56 1.31 -1.95", "S -0.35 -2.01 -1.96", "S -2.48 -1.03 1.84", "S -0.35 2.66 1.84", "S 1.65 -0.95 2.00", "Hf 1.32 -2.64 0.06", "Hf 2.95 0.18 0.06", "S 3.29 -1.90 -1.39", "Hf 1.29 3.17 -0.07", "Hf -2.09 -2.70 -0.07", "Hf -4.07 0.27 0.32", "Hf -2.27 3.40 0.32"]}], "lowest_neutral_shapes_of_the_search": [{"method": "r²SCAN+rVV10, roughly, in the small cell", "above_the_lowest_eV": 0.0, "net_spin_μB": 0, "structure": "One Si lies 1.16 Å from the sheet's middle plane, bridging two atoms, with 2 S at 2.15 Å and 3 Hf at 2.54 and 2.76 (×2) Å. Of the host's atoms, these have drawn apart: Hf–S from 2.54 to 3.82 Å and Hf–S from 2.54 to 3.85 Å. The sheet bends by 0.2 Å across the cell."}, {"method": "r²SCAN+rVV10, roughly, in the small cell", "above_the_lowest_eV": 0.02, "net_spin_μB": 0, "structure": "One Hf lies 1.78 Å along the normal from a site of Hf, with 3 S at 2.39 Å, 1 Si at 2.57 Å and 6 Hf at 4.12 (×2), 4.14 (×2) and 4.18 (×2) Å. From it, that site's other neighbours are 3 S at 3.87 Å. One Si lies 0.79 Å along the normal from a site of Hf, with 3 S at 2.17 Å and 1 Hf at 2.57 Å."}, {"method": "r²SCAN+rVV10, roughly, in the small cell", "above_the_lowest_eV": 0.94, "net_spin_μB": 0, "structure": "One Si lies 1.02 Å from the sheet's middle plane, in line with a site of S on the sheet's far side along the normal, with 4 S at 2.13, 2.18, 2.22 and 2.24 Å and 3 Hf at 2.58, 2.68 and 2.83 Å."}], "the_same_neutral_atoms_as_another_defect": {"lower_by_eV": {"HSE06": 1.11, "r²SCAN+rVV10": 1.02}, "method": "HSE06", "net_spin_μB": 0, "structure": "One Si lies 1.21 Å beyond the sheet's outer plane of atoms, in line with a site of Hf along the normal, with 3 S at 2.44 (×2) and 2.45 Å and 1 Hf at 2.70 Å."}, "run_times": ["r²SCAN+rVV10 single point in our DFT code (36 atoms): 14 s on 4 vCPUs (AMD EPYC).", "r²SCAN+rVV10 rough relaxations of the search, up to eight in turn, in our DFT code, 15 runs (37 atoms): 132 to 1,259 s each on 4 vCPUs (AMD EPYC 9755).", "relaxations with a learned potential, and not DFT (37 atoms): 3 s on one shared H100.", "r²SCAN+rVV10 single point in our DFT code, 7 runs (108 to 109 atoms): 43 to 229 s each on 16 vCPUs (AMD EPYC, AMD EPYC 9755, Intel Xeon 6975P-C).", "r²SCAN+rVV10 relaxation in our DFT code, 10 runs (109 atoms): 142 to 366 s each on 16 vCPUs (AMD EPYC 9755).", "HSE06 single point in our DFT code (108 atoms): 17 s on one H200.", "HSE06 relaxation in our DFT code, 12 runs (109 atoms): 13 to 32 s each on one H100.", "r²SCAN+rVV10 search for a lower electronic state in our DFT code, 7 runs (109 atoms): 390 to 1,765 s each on 16 vCPUs (AMD EPYC 9755).", "HSE06 search for a lower electronic state in our DFT code, 7 runs (109 atoms): 36 to 60 s each on one H100.", "screened hybrid single point in our DFT code (108 atoms): 38 s on one H200.", "screened hybrid single point with a search for a lower electronic state in our DFT code, 5 runs (109 atoms): 41 to 153 s each on one H100.", "rev-vdW-DF2 single point in our DFT code (108 atoms): 30 s on 16 vCPUs (AMD EPYC).", "rev-vdW-DF2 relaxation with a search for a lower electronic state in our DFT code, 5 runs (109 atoms): 113 to 411 s each on 16 vCPUs (AMD EPYC 9755, Intel Xeon 6975P-C).", "r²SCAN+rVV10 spin–orbit single point in our DFT code (108 atoms): 22 s on one H100.", "r²SCAN+rVV10 spin–orbit single point with a search for a lower electronic state in our DFT code, 5 runs (109 atoms): 22 to 41 s each on one H100."]}